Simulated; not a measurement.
{"formula": "Sr4SbPBr2", "space_group": "P2/m", "property": "relaxed structure and formation energy", "method": {"name": "r²SCAN+rVV10", "program": "dft"}, "notes": ["A learned potential took the relaxation's first steps, and DFT finished it. No distortion of lower symmetry was looked for, except any that an order of spins or orbitals brings, so the crystal may be unstable against one.", "The values with spin–orbit coupling rest on a further run, with no atom moved. All the others leave it out.", "The hull is built from a list of measured and predicted phases of these elements, in the same method. Most of those were relaxed by a learned potential and then loosely by DFT, which in a few left the potential's cell as it was.", "A label such as Sr1 counts that element's sites, in the structure's order.", "Our list of phases has no other structure of this formula, so none was compared.", "The gap in r²SCAN+rVV10 is typically 20 to 30% too narrow, by our tests."], "values": {"formation_energy_eV_per_atom": -1.747, "energy_above_hull_meV_per_atom": 42, "cohesive_energy_eV_per_atom": 3.88, "band_gap_eV": 1.22, "gap_is_direct": true, "least_direct_gap_eV": 1.22, "density_g_per_cm3": 4.07, "volume_Å3_per_atom": 33.79, "magnetic_order": "none", "formation_energy_with_spin_orbit_eV_per_atom": -1.746, "band_gap_with_spin_orbit_eV": 1.16, "least_direct_gap_with_spin_orbit_eV": 1.16, "dimensions_of_bonding": 3, "is_polar": false, "nearest_neighbours_Å": {"Sr–P": 3.02, "Sr–Sb": 3.17, "Sr–Br": 3.31}, "neighbours": {"Sr1": "2 P at 3.06 Å, 1 Sb at 3.19 Å and 3 Br (1 at 3.31 and 2 at 3.41 Å)", "Sr2": "1 P at 3.02 Å, 2 Sb at 3.17 Å and 3 Br (2 at 3.31 and 1 at 3.46 Å) [SrPBr₃, with angles of 86, 88, 91 and 176°]", "Sb": "6 Sr (4 at 3.17 and 2 at 3.19 Å) [octahedron, angles 82 to 98°]", "P": "6 Sr (2 at 3.02 and 4 at 3.06 Å)", "Br1": "6 Sr (4 at 3.41 and 2 at 3.46 Å)", "Br2": "6 Sr at 3.31 Å"}, "lowest_mixture_of_other_formulas": [{"formula": "Sr5Sb3Br", "space_group": "P6_3/mcm", "share_of_atoms": 0.375, "formation_energy_eV_per_atom": -1.519, "structure_is_by_analogy": true}, {"formula": "Sr2PBr", "space_group": "R-3m", "share_of_atoms": 0.333, "formation_energy_eV_per_atom": -1.83, "structure_is_from": "Alexandria"}, {"formula": "Sr3PBr3", "space_group": "I4_132", "share_of_atoms": 0.292, "formation_energy_eV_per_atom": -2.089, "structure_is_by_analogy": true}], "energy_above_that_mixture_meV_per_atom": 42}, "structure": {"cell": {"a": 7.807, "b": 4.602, "c": 8.009, "beta": 110.06}, "sites": [["Sr", "2m", 0.2163, 0, 0.7273], ["Sr", "2n", 0.2212, 0.5, 0.2553], ["Sb", "1a", 0, 0, 0], ["P", "1f", 0, 0.5, 0.5], ["Br", "1e", 0.5, 0.5, 0], ["Br", "1g", 0.5, 0, 0.5]], "relaxed_in": "r²SCAN+rVV10", "before_relaxation": {"source": "a calculated one from the Alexandria database", "space_group": "P2/m", "cell": {"a": 7.986, "b": 4.636, "c": 8.077, "beta": 109.82}, "sites": [["Sr", "2m", 0.2121, 0, 0.7256], ["Sr", "2n", 0.2171, 0.5, 0.2551], ["Sb", "1a", 0, 0, 0], ["P", "1f", 0, 0.5, 0.5], ["Br", "1e", 0.5, 0.5, 0], ["Br", "1g", 0.5, 0, 0.5]]}}, "notes_on_the_results": {"notes": ["Through its 2 P and 3 Br, Sr1 shares edges with 8 Sr, and corners with 9 Sr (Sr–P/Br–Sr 86 to 180°). Through its 1 P and 3 Br, Sr2 shares edges with 5 Sr, and corners with 10 Sr (Sr–P/Br–Sr 86 to 180°). That count leaves out Sb.", "The formation energy is relative to fcc Sr (ferromagnetic in r²SCAN+rVV10, unlike the real metal; the moments lower that metal by about 8 meV per Sr atom), rhombohedral Sb, black P (measured enthalpies usually start from red P or else from white P, which lies higher) and solid Br₂.", "No moments survive from a start with parallel spins.", "The band gap is direct, at Γ."], "on_the_method": {"known_error": "On compounds with a large volume per atom in our tests, it missed measured formation enthalpies by 0.06 eV per atom and volumes by 1.7% on average. Its competing phases and elements may have used any of our builds. Put on one zero, their energies agreed within 0.13 meV per atom in nine of ten, but about one magnetic run in fifty ended in another state."}}, "run_times": {"relaxation_and_ground_state": ["The learned potential PET-MAD, first guess at the structure, which DFT may not use (8 atoms): 10 s on 4 vCPUs (Intel Xeon).", "r²SCAN+rVV10 single point, 3 runs (8 atoms): from 7 s (32 k-points) to 17 s (128 k-points) on 4 vCPUs (Intel Xeon), summing to 41 s.", "r²SCAN+rVV10 relaxation (8 atoms, 32 k-points, 5 steps): 15 s on 4 vCPUs (Intel Xeon).", "r²SCAN+rVV10 single point with band energies (8 atoms, 32 k-points, bands at 96 k-points): 7 s on 16 vCPUs (Intel Xeon).", "r²SCAN+rVV10 single point with band energies (8 atoms, 32 k-points, bands at 17 k-points): 13 s on 4 vCPUs (Intel Xeon).", "r²SCAN+rVV10+SOC single point with band energies (8 atoms, 32 k-points, bands at 12 k-points): 8 s on 16 vCPUs (Intel Xeon).", "Together these used 9.3 vCPU-minutes."]}}